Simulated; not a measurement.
{"formula": "K2Na2Sm4Nb2O13", "space_group": "C2/c", "property": "band gap", "method": {"name": "HSE06, without phonons or spin–orbit coupling", "program": "our DFT code"}, "notes": ["Real 4f levels can lie within the gap, and absorb light below it.", "The remaining notes are on the crystal's structure and ground state.", "Sm is calculated as trivalent, with its 4f electrons held in the core, so their moment and levels are left out. Its PAW file is pslibrary's, regenerated with an added f projector that was set by agreement with VASP.", "Sm's empty 4f level may really lie below the conduction band, and narrow the gap."], "structure": {"cell": {"a": 24.155, "b": 5.67, "c": 11.223, "beta": 116.48}, "sites": [["K", "8f", 0.2492, 0.0527, 0.1329], ["Na", "8f", 0.159, 0.4627, 0.5232], ["Sm", "8f", 0.0632, 0.0461, 0.9503], ["Sm", "8f", 0.0631, 0.4627, 0.6727], ["Nb", "8f", 0.1515, 0.0337, 0.2833], ["O", "4e", 0, 0.7423, 0.25], ["O", "8f", 0.0011, 0.2514, 0.4759], ["O", "8f", 0.1019, 0.2304, 0.3411], ["O", "8f", 0.1308, 0.1917, 0.639], ["O", "8f", 0.1324, 0.2721, 0.1403], ["O", "8f", 0.1352, 0.2259, 0.8771], ["O", "8f", 0.2357, 0.0639, 0.3764]], "relaxed_in": "r²SCAN", "starting_structure": "a measured one from the Crystallography Open Database"}, "values": {"band_gap_eV": 5.53, "gap_type": "direct", "valence_top_at": "Γ", "conduction_bottom_at": "Γ", "least_direct_gap_eV": 5.53}, "ground_state": {"method": "r²SCAN", "program": "our DFT code", "energy_above_hull_meV_per_atom": 0, "band_gap_eV": 4.44, "magnetic_order_without_4f_moments": "none"}, "notes_on_the_results": {"on_the_method": {"known_error": "In our tests on 35 oxides of early transition metals to which it gave over 4 eV, HSE06's gap was always wider than the measured one, mostly an edge of absorption, by 1.0 eV on average."}}, "run_times": {"this_property": ["Our DFT code, HSE06 single point with band energies (46 atoms, 10 k-points, bands at 4 k-points): 4.3 min on 32 vCPUs (AMD EPYC)."]}}